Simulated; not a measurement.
{"formula": "Mg2HgZnS4", "space_group": "I-42m", "property": "point defect", "of": {"defect": "Mg on Zn's site"}, "method": {"name": "HSE06 supercell at one k-point, with the atoms held where r²SCAN left them after a search in PBEsol, and corrected for its size", "program": "VASP 6.6.1, with our DFT code for the band gap and the permittivities, and pydefect 0.10.1 for the correction"}, "notes": ["Charges from +2 to −2 were calculated, in a supercell of 48 atoms whose images lie 10.6 Å apart. There, at one mean-value k-point, away from Γ, VASP relaxed 15 defect structures with PBEsol, and then, with r²SCAN, the best at each charge that the defect held. A relaxation stops, often at its first step in the second functional, once it is predicted to gain under 4 meV more in the first or 8 meV in the second, and that gain is counted. One that runs out of steps may have up to 50 meV left. The size correction (after Kumagai and Oba) uses a static permittivity of 9.2 to 9.3 by axis.", "An electron that might trap itself beside it wasn't sought. This Mg has no valence electron left to give once the defect's charge is 0, so at +2 the further holes are on the host's atoms. Only the nearest neighbours are listed, so longer bonds may be left out.", "The remaining notes are on the crystal's structure and ground state.", "The gap in r²SCAN is typically 20 to 30% too narrow, by our tests."], "caution": "Some of these results are doubtful; see the notes after them.", "structure": {"cell": {"a": 5.691, "c": 11.155}, "sites": [["Mg", "4d", 0, 0.5, 0.25], ["Hg", "2a", 0, 0, 0], ["Zn", "2b", 0, 0, 0.5], ["S", "8i", 0.2326, 0.2326, 0.374]], "relaxed_in": "r²SCAN", "starting_structure": "a calculated one from the Alexandria database"}, "values": {"host_band_gap_eV": 2.79, "stable_charges": [2, 0], "further_charges_may_be_stable": true, "transition_levels": [{"charges": "+2/0", "above_valence_band_eV": 0.18, "below_conduction_band_eV": 2.61}]}, "ground_state": {"method": "r²SCAN", "program": "our DFT code", "energy_above_hull_meV_per_atom": 29, "magnetic_order": "none"}, "notes_on_the_results": {"notes": ["VASP then ran HSE06 on two of the defect's structures and on the perfect cell, with the atoms held. Those are the states that were stable in r²SCAN or might become so, and the hybrid hasn't tested any other charge. The valence-band top is the perfect cell's highest level, moved by r²SCAN's step from its k-point to the true top, and the gap of 2.8 eV is HSE06's by our DFT code. These values leave out spin–orbit coupling, which hardly changes the ground state's gap.", "As the Fermi level rises through the gap, the defect's charge goes from +2 to 0. (+2/0) lies 0.18 eV above the valence-band top and 2.61 eV below the conduction-band bottom. It takes more than one electron at once, and there the charge +1 lies at most 0.18 eV higher (which is what a free hole adds to the charge of 0), so the size of any negative U isn't known. No negative state was found to be stable in the gap.", "Counting from the valence-band top, the study from r²SCAN's energies, in the same gap, has (+2/0) at 0.09 eV.", "At a charge of 0, it has 4 S at 2.44 Å, where Zn had 4 S at 2.34 Å. At a charge of +2, it has 4 S at 2.33 to 2.47 Å, where Zn had 4 S at 2.34 Å, and lies 0.4 Å off the site, and 2 S atoms have moved 0.9 Å off their sites, and two S have formed a bond of 2.13 Å.", "That near the valence-band top, and at so high a charge, (+2/0) may not lie in the gap at all, given the error of the correction for the cell's size.", "HSE06 often makes so wide a gap too narrow, by a few tenths of an eV or, in the widest, by over 2 eV, so levels may lie further from one edge or both than is given, and one just inside the true gap may be missed."], "on_the_method": {"known_error": "This sort of defect wasn't checked systematically, but donors' levels deeper than 0.1 eV were 0.3 eV from measured ones on average, and anion vacancies' 0.5 eV."}}, "run_times": {"this_property": ["Our DFT code, r²SCAN single point (8 atoms, 75 k-points): 4 s on 4 vCPUs (AMD EPYC).", "Our DFT code, HSE06 single point (8 atoms, 75 k-points): 25 s on 16 vCPUs (AMD EPYC).", "Our DFT code, r²SCAN single point with band energies (8 atoms, 5×5×5 k-mesh, bands at 4 k-points): 6 s on 4 vCPUs (AMD EPYC).", "Our DFT code, r²SCAN DFPT Γ-point phonons, permittivity and Born charges with their ground state (8 atoms, 75 k-points, further k-points of its own for the field's response): 23 s on 16 vCPUs (AMD EPYC).", "pydefect, finite-size charge corrections, 18 runs: 2 to 5 s each on 4 vCPUs, summing to 48 s.", "Its runs, timed or not, include those on the perfect crystal, and the semilocal search for the defect's structures."]}}